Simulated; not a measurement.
{"fragment": "CHCH2CHC", "formula": "C4H4", "face": "Rh(211)", "about": "Part of a network of reactions for the thermal atomic layer deposition of Rh on itself. The slab was cut from the crystal at rev-vdW-DF2's lattice (a = 3.811 Å), and is 8.4 Å thick, with its lowest 50% of atoms held. It has (111) terraces three atoms wide, between (100) steps. In rev-vdW-DF2's tests of this slab with Cl, CO and an adatom, a finer k-mesh than the energies' moved an energy of adsorption by up to 0.02 eV (1.3%), a wider cell (where the site was the same) by 0.006 eV (0.4%), and more held layers by 0.03 eV (1.7%), where the percentages are of those energies' mean size. The clean slab has no moment in rev-vdW-DF2, but r²SCAN+rVV10 has a magnetic state that is 2 meV an atom lower, which isn't used.", "method": "Plane-wave PAW DFT. rev-vdW-DF2 made the structures and vibrations, from starts that learned potentials proposed, and r²SCAN+rVV10, optB88-vdW and RPBE are single points on those structures. optB88-vdW is close kin to rev-vdW-DF2, so their agreement shows little, and RPBE has no dispersion, so it binds large fragments too weakly. A star marks what is adsorbed. Each fragment is alone in its cell on a clean face, where a film that grows is crowded and rough. Energies are electronic, with no zero-point energy unless they say so. The slab is Rh72, with its lowest 36 atoms held, in a cell of 1.07 nm² by 25 Å, with a dipole correction. Its k-mesh is 2×2 shifted for structures and 3×3 for energies, which are extrapolated from a Gaussian smearing of 0.2 eV. Each energy had a search for lower electronic states. rev-vdW-DF2's also tested for a magnet, and the other methods have spin only where it found one. Free molecules and solids were relaxed in rev-vdW-DF2 too, in cells and meshes of their own, and each method has one cutoff for them and the slab. Atoms count as bonded within 1.22 times the sum of their covalent radii plus 0.1 Å, and hollows of different stacking aren't told apart. Wavenumbers are with the slab held still, so by the reduced mass the stretch of a bond to one of its atoms is too low, by up to about half where that atom is much the lighter.", "search": "The learned potential PET-MAD relaxed 112 starts, which were made by docking it at random sites. It then tried 64 changes to the lowest. Another learned potential relaxed 144 more starts. DFT relaxed 5 of the proposed structures.", "known_errors": ["Against 9 binding energies of H, O and small molecules on Ru, Rh and Ir, derived from measurements, the mean absolute error was 0.33 eV (29% of the mean size) in rev-vdW-DF2, 0.49 (43%) in r²SCAN+rVV10, 0.33 (29%) in optB88-vdW and 0.29 (25%) in RPBE. In rev-vdW-DF2, all of them were too strong. RPBE's error is mostly that of NH₃ and two alkanes, which it binds too weakly or not at all. In rev-vdW-DF2, 7 differences between them of over 0.2 eV (0.61 on average) were 25% off, and 100% had the right sign. So rev-vdW-DF2 missed our pass mark (0.2 eV and 25%, with differences under 50% off and 85% right in sign). Trends between faces are barely tested. No measured case had a halogen, a precursor or a large ligand, or was on Mo or a compound.", "A random 75 early fragments were searched again, about three times as hard and from another seed. In rev-vdW-DF2 that found a state over 0.1 eV lower (3% of a mean formation energy) in 6 of them, by at most 0.8 eV. The larger ones among them had had about 50 to 65 starts on PET-MAD, where later ones have 112."], "first_starts_that_became_something_else_on_PET-MAD": {"CH2CHCHC*": 11, "CCH2CHC* + H*": 6, "cyclo[CH(C)CH2CH]*": 1, "cyclo[C(C)CH2CH2]*": 1}, "formation_energy_eV": {"reaction": "4 CH4(g) → CHCH2CHC* + 6 H2(g)", "rev-vdW-DF2": 3.32, "r²SCAN+rVV10": 3.65, "optB88-vdW": 3.4, "RPBE": 4.81, "range": "1.49 eV, 39% of their mean size (0.33 eV without RPBE)", "signs": "agree"}, "in_rev-vdW-DF2": {"bonded": "C to 3 Rh; C to 1 Rh; C to 2 Rh", "bonds_to_the_slab_Å": {"C1–Rh(s)": [2.0, 2.0, 2.0], "C2–Rh(s)": [2.29], "C7–Rh(s)": [1.99, 2.05]}, "own_bonds_Å": {"C1–C2": 1.44, "C2–H3": 1.1, "C2–C4": 1.53, "C4–H5": 1.1, "C4–H6": 1.1, "C4–C7": 1.51, "C7–H8": 1.1}, "bader_charge_e": -0.45, "bader_charges_e": {"C1": -0.34, "C2": -0.08, "H3": 0.06, "C4": 0.05, "H5": 0.03, "H6": 0.02, "C7": -0.24, "H8": 0.04}, "work_function_eV": {"clean": 5.15, "with_it": 4.73}, "d_band_centre_of_the_bonded_atoms_when_clean_eV": -1.76, "largest_move_of_a_slab_atom_Å": 0.24, "wavenumbers_cm-1": "155 197 276 337 346 436 485 520 560 650 745 825 949 987 1052 1117 1162 1214 1257 1390 2907 2931 2957 2981", "poses_and_their_eV_above_it_on_the_structures_mesh": [["C to 3 Rh; C to 1 Rh; C to 2 Rh", 0.0], ["C to 3 Rh; C to 1 Rh; C to 2 Rh", 0.02], ["C to 3 Rh; C to 1 Rh; C to 2 Rh", 0.05], ["C to 3 Rh (×2); C to 1 Rh; H to 1 Rh", 0.26], ["C to 4 Rh; C to 1 Rh; C to 2 Rh", 0.32]], "structure_Å": "C1 0.00 0.00 0.25; C2 -0.69 -0.79 1.23; H3 -1.51 -0.28 1.76; C4 0.05 -1.87 2.03; H5 1.12 -1.87 1.78; H6 -0.05 -1.70 3.12; C7 -0.66 -3.13 1.59; H8 -1.17 -3.75 2.35; Rh(s) -0.65 -0.79 -1.47; Rh(s) -0.30 1.79 -0.60; Rh(s) 1.82 0.05 -0.59; Rh(s) -1.94 -2.38 0.17; Rh(s) 0.04 -4.21 0.08"}, "run_times": ["a search for a fragment's poses with the learned potential PET-MAD (80 atoms): 538 s on 16 vCPUs (AMD EPYC).", "relaxations with a learned potential, and not DFT (80 atoms): 16 s on one shared H100.", "rev-vdW-DF2 relaxation of a slab, 6 runs (72 to 80 atoms): 34 to 161 s each on 16 vCPUs (AMD EPYC, Intel Xeon).", "rev-vdW-DF2 single point on a slab, with a search for lower electronic states, 3 runs (72 to 80 atoms): 25 to 1,122 s each on 16 vCPUs (AMD EPYC, Intel Xeon).", "r²SCAN+rVV10 single point on a slab, with a search for lower electronic states, 2 runs (72 to 80 atoms): 122 to 214 s each on 16 vCPUs (AMD EPYC).", "optB88-vdW single point on a slab, with a search for lower electronic states, 2 runs (72 to 80 atoms): 38 to 133 s each on 16 vCPUs (AMD EPYC, Intel Xeon).", "RPBE single point on a slab, with a search for lower electronic states, 2 runs (72 to 80 atoms): 29 to 47 s each on 16 vCPUs (AMD EPYC).", "rev-vdW-DF2 force constants of an adsorbate by finite differences in the DFT code, 2 runs (80 atoms): 488 to 917 s each on 16 vCPUs (AMD EPYC, Intel Xeon)."]}